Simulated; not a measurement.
{"formula": "Ac2AlRhO6", "space_group": "Fm-3m", "property": "band gap", "method": {"name": "HSE06, without phonons or spin–orbit coupling, but for the values that name the coupling", "program": "dft", "known_error": "In our tests on 13 compounds of Ru, Rh or Os without moments, to which it gave under 2.3 eV, HSE06's gap was always wider than the measured one, by 0.35 eV on average."}, "notes": ["If this gap lies between the filled and the empty d levels of Rh, excitations within that shell can absorb light far below it.", "The change that spin–orbit coupling makes to the gap is from HSE06 made self-consistent with it."], "values": {"band_gap_eV": 3.11, "gap_type": "direct", "valence_top_at": "X", "conduction_bottom_at": "X", "least_direct_gap_eV": 3.11, "band_gap_with_spin_orbit_eV": 3.06, "least_direct_gap_with_spin_orbit_eV": 3.06}, "structure": {"cell": {"a": 7.857}, "sites": [["Al", "4a", 0, 0, 0], ["Rh", "4b", 0.5, 0.5, 0.5], ["Ac", "8c", 0.25, 0.25, 0.25], ["O", "24e", 0.2413, 0, 0]], "relaxed_in": "r²SCAN", "starting_structure": "a calculated one from the Alexandria database"}, "ground_state": {"method": "r²SCAN", "program": "dft", "energy_above_hull_meV_per_atom": 8, "band_gap_eV": 1.62, "band_gap_with_spin_orbit_eV": 1.56, "magnetic_order": "none"}, "run_times": {"this_property": ["HSE06 single point (10 atoms, 4×4×4 k-mesh): 9 s on 16 vCPUs (Intel Xeon).", "HSE06 single point with band energies (10 atoms, 3×3×3 k-mesh, bands at 1 k-point): 11 s on 16 vCPUs (Intel Xeon).", "HSE06+SOC single point with band energies (10 atoms, 3×3×3 k-mesh, bands at 1 k-point): 2.2 min on 32 vCPUs (Intel Xeon).", "Together these used 75 vCPU-minutes."]}}